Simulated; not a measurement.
{"step": "Hf(cyclo[CCHCHCHCH])Cp(NH)Cl* → Hf(cyclo[CCHCHCHCH])(NH)Cl* + (Cp)*", "abbreviations": {"Cp": "cyclopentadienyl, C5H5"}, "face": "HfN(100)", "about": "Part of a network of reactions for the thermal atomic layer deposition of HfN on itself. The slab was cut from the crystal at rev-vdW-DF2's lattice (a = 4.529 Å), and is 6.9 Å thick, with its lowest 50% of atoms held and Hf and N outermost. In rev-vdW-DF2 it had the lowest surface energy of 6 endings with the film's own formula, of 6 low-index faces that aren't polar, each in its smallest cell. In rev-vdW-DF2's tests of this slab with Cl, CO and an adatom, a finer k-mesh than the energies' moved an energy of adsorption by up to 0.02 eV (1.1%), a wider cell (where the site was the same) by 0.01 eV (0.6%), and more held layers by 0.07 eV (3.0%), where the percentages are of those energies' mean size. Its low work function can bring the program's warning of density in the vacuum, but 7.5 Å more vacuum moved the energies of NH₃, NH₂ and Br by at most 0.001 eV (0.1% of their binding). Vibrations are taken on a rigid slab, so by the reduced mass the stretch of a bond to one of its N, other than H's, can be a quarter or more too low.", "method": "Plane-wave PAW DFT in our DFT code. rev-vdW-DF2 made the structures and vibrations, from starts that learned potentials proposed, and r²SCAN+rVV10, optB88-vdW and RPBE are single points on those structures. optB88-vdW is close kin to rev-vdW-DF2, so their agreement shows little, and RPBE has no dispersion, so it binds large fragments too weakly. A star marks what is adsorbed. Each fragment is alone in its cell on a clean face, where a film that grows is crowded and rough. Energies are electronic, with no zero-point energy unless they say so. The slab is Hf60N60, with its lowest 60 atoms held, in a cell of 1.54 nm² by 27.5 Å, with a dipole correction. Its k-mesh is 2×2 shifted for structures and 3×3 shifted for energies, which are extrapolated from a Gaussian smearing of 0.2 eV. Each energy had a search for lower electronic states. rev-vdW-DF2's also tested for a magnet, and the other methods have spin only where it found one. Wavenumbers are with the slab held still, so by the reduced mass the stretch of a bond to one of its atoms is too low, by up to about half where that atom is much the lighter. Reactants and products are each at their lowest found, and apart, from runs that aren't among those timed here. Atoms count as bonded within 1.22 times the sum of their covalent radii plus 0.1 Å, and hollows of different stacking aren't told apart.", "search": "The learned potential PET-MAD began 32 scans, and refined the lowest, which it also tried at 24 other places. Another learned potential climbed from 32 copies of the lowest tops. DFT tried 3 of the lowest paths, and a lower one may exist. Moves between sites and conformers are taken to be faster than the step. One calculator jumped between all these structures, which is the likely cause of any warning on its trajectory's energy.", "known_errors": ["Against 15 barriers of small molecules on Ru, Rh, Ir and NiAl, derived from measurements (three are those of functionals that match molecular beams, one of them RPBE), the mean absolute error was 0.41 eV (46% of the mean size) in rev-vdW-DF2, 0.50 (55%) in r²SCAN+rVV10, 0.35 (39%) in optB88-vdW and 0.16 (18%) in RPBE. On average rev-vdW-DF2 put the 7 from the gas 0.56 eV (77%) too low, the 5 splittings on the surface 0.29 eV (31%) too low and the 3 recombinations 0.28 eV (22%) too high. In rev-vdW-DF2, 29 differences between them of over 0.2 eV (0.87 on average) were 58% off, and 86% had the right sign. So rev-vdW-DF2 missed our pass mark (0.2 eV and 25%, with differences under 50% off and 85% right in sign). RPBE met it. Trends between faces are barely tested. No measured case had a halogen, a precursor or a large ligand, or was on Mo or a silicide.", "In all 26 whole reactions that were checked against tabulated enthalpies (of metal halides, carbonyls and RuO₄), all four methods put the way from the gaseous precursor to the film too far uphill, by a mean 1.6 to 1.9 eV a molecule (47% to 57% of the mean size). Their spread doesn't show this error, and how it's shared among the steps is unknown.", "A random 162 steps were searched again on PET-MAD alone, about three times as hard and from another seed. In rev-vdW-DF2 its top was over 0.1 eV lower (about 14% of a typical barrier) in 24, and that much higher in 11. Only 10 of the lower ones were converged saddles that lead to the products, and those were at most 0.5 eV lower.", "As a test of the program alone, VASP made r²SCAN+rVV10 single points on the same structures for 1099 steps of smaller fragments without spin. Its barriers differed from our DFT code's by a mean 0.004 eV (0.6% of their mean size), and by at most 0.03."], "outcome": "The top is a saddle that was converged on DFT's forces, with a negative curvature along its mode. DFT relaxations from its two sides gave the structures before and after it. Those could stop at 0.05 eV/Å, so either may be a shelf and no true minimum.", "top_above_the_reactants_eV": {"rev-vdW-DF2": 1.48, "r²SCAN+rVV10": 1.5, "optB88-vdW": 1.47, "RPBE": 1.82, "range": "0.35 eV, 22% of their mean size (0.03 eV without RPBE)"}, "reaction_energy_eV": {"rev-vdW-DF2": -0.41, "r²SCAN+rVV10": -0.49, "optB88-vdW": -0.38, "RPBE": -0.17, "range": "0.32 eV, 88% of their mean size (0.11 eV without RPBE)", "signs": "agree"}, "rates": {"about": "By transition-state theory, at kT/h over the highest in free energy of the top and the two sides, with no tunnelling, diffusion or count of equivalent paths. Where two fragments meet, a constant is per site, and is to be multiplied by both coverages. The adsorbate's atoms vibrate harmonically on a rigid slab, with imaginary modes and those under 50 cm⁻¹ raised to that, which understates the entropy of what is loosely bound.", "°C": [200, 300, 400], "forward": {"rev-vdW-DF2_zero_point_change_to_the_top_eV": -0.11, "rev-vdW-DF2_prefactor_over_the_top_at_300_°C_per_s": "3.9e+12", "log10_rate_constant_per_s": {"rev-vdW-DF2": [-2.1, 0.5, 2.4], "r²SCAN+rVV10": [-2.3, 0.4, 2.2], "optB88-vdW": [-2.0, 0.6, 2.4], "RPBE": [-5.7, -2.5, -0.2], "range": [3.7, 3.1, 2.6], "range_without_RPBE": [0.3, 0.2, 0.2]}}, "backward": {"rev-vdW-DF2_zero_point_change_to_the_top_eV": -0.06, "rev-vdW-DF2_prefactor_over_the_top_at_300_°C_per_s": "5.1e+12", "log10_rate_constant_per_s": {"rev-vdW-DF2": [-6.9, -3.4, -1.0], "r²SCAN+rVV10": [-7.9, -4.3, -1.7], "optB88-vdW": [-6.4, -3.1, -0.7], "RPBE": [-7.9, -4.3, -1.7], "range": [1.5, 1.2, 1.0], "range_without_RPBE": [1.5, 1.2, 1.0]}}}, "in_rev-vdW-DF2": {"apart": {"Hf(cyclo[CCHCHCHCH])Cp(NH)Cl*": "Hf to 2 Hf; C to 1 Hf (×2); Cl to 1 Hf; N to 1 Hf", "Hf(cyclo[CCHCHCHCH])(NH)Cl*": "Hf to 4 Hf and 1 N; C to 1 Hf; Cl to 1 Hf; N to 1 Hf", "(Cp)*": "C to 1 Hf (×2)"}, "along_the_path": {"before": {"eV_against_the_top_on_the_structures_mesh": -1.29, "parting_Hf1–C4_Å": 2.52, "bonded": "Hf to 2 Hf; C to 1 Hf (×3); Cl to 1 Hf; N to 1 Hf"}, "top": {"eV_against_the_top_on_the_structures_mesh": 0.0, "parting_Hf1–C4_Å": 2.9, "bonded": "Hf to 4 Hf and 1 N; C to 1 Hf (×3); Cl to 1 Hf; N to 1 Hf"}, "after": {"eV_against_the_top_on_the_structures_mesh": -0.8, "parting_Hf1–C4_Å": 4.61, "bonded": "Hf to 4 Hf and 1 N; C to 1 Hf (×4); Cl to 1 Hf; N to 1 Hf"}}, "at_the_top": {"bonds_to_the_slab_Å": {"Hf1–N(s)": [2.17], "Hf1–Hf(s)": [3.03, 3.13, 3.43, 3.53], "C12–Hf(s)": [2.68], "C13–Hf(s)": [2.65], "C15–Hf(s)": [2.71], "Cl21–Hf(s)": [2.7], "N22–Hf(s)": [2.07]}, "own_bonds_Å": {"C2–C4": 1.43, "C4–C6": 1.44, "C6–C8": 1.41, "C2–C10": 1.4, "C8–C10": 1.43, "Hf1–C12": 2.26, "C12–C13": 1.45, "C13–C15": 1.44, "C15–C17": 1.42, "C12–C19": 1.44, "C17–C19": 1.42, "Hf1–Cl21": 2.51, "Hf1–N22": 1.97}, "bader_charge_e": -1.67, "bader_charges_e": {"Hf1": 2.03, "C2": -0.07, "C4": -0.2, "C6": -0.12, "C8": -0.15, "C10": -0.09, "C12": -0.57, "C13": -0.25, "C15": -0.2, "C17": -0.13, "C19": -0.17, "Cl21": -0.72, "N22": -1.44}, "work_function_eV": {"clean": 2.87, "with_it": 3.63}, "d_band_centre_of_the_bonded_atoms_when_clean_eV": 1.44, "largest_move_of_a_slab_atom_Å": 0.25, "wavenumbers_cm-1": "69i 39 58 68 76 81 100 108 129 145 148 158 174 188 238 259 263 269 281 508 576 581 590 603 612 635 643 665 682 696 706 723 749 756 811 815 823 830 835 847 984 990 997 1003 1035 1038 1049 1080 1109 1142 1242 1257 1305 1322 1344 1364 1385 1406 1426 2960 2985 3059 3066 3071 3096 3098 3112 3123 3244", "structure_Å": "Hf1 0.00 0.00 2.28; C2 2.37 1.07 4.49; H3 1.68 1.34 5.28; C4 2.44 -0.19 3.83; H5 2.01 -1.12 4.22; C6 3.53 -0.13 2.91; H7 3.99 -1.01 2.44; C8 4.07 1.18 2.95; H9 5.00 1.50 2.48; C10 3.33 1.92 3.92; H11 3.53 2.95 4.21; C12 0.55 -2.19 2.30; C13 -0.72 -2.90 2.35; H14 -1.70 -2.44 2.54; C15 -0.49 -4.31 2.49; H16 -1.23 -5.05 2.82; C17 0.92 -4.49 2.55; H18 1.42 -5.44 2.77; C19 1.54 -3.22 2.42; H20 2.61 -3.04 2.56; Cl21 -2.38 0.70 2.67; N22 0.81 1.78 2.09; H23 1.58 2.17 2.66; Hf(s) -2.35 1.00 -0.02; Hf(s) 0.82 1.85 0.02; Hf(s) -1.52 -2.16 -0.07; Hf(s) 1.60 -1.39 -0.03; N(s) -0.35 -0.14 0.13; Hf(s) -0.74 -5.20 -0.06"}}, "notes": ["Whatever has over nine atoms other than H is in a wider cell than the rest. Each energy is taken against its own cell's clean slab."], "run_times": ["a search for a fragment's poses with the learned potential PET-MAD (143 atoms): 2,240 s on 16 vCPUs (Intel Xeon).", "a search for a step's saddles with the learned potential PET-MAD (143 atoms): 3,060 s on 16 vCPUs (AMD EPYC).", "rev-vdW-DF2 search for a saddle and its ends in our DFT code, with the learned potential PET-MAD choosing the steps (143 atoms): 34,855 s on 16 vCPUs (Intel Xeon).", "rev-vdW-DF2 relaxation of a slab in our DFT code (120 atoms): 125 s on 16 vCPUs (AMD EPYC).", "a run of our DFT code that needed more memory, 2 runs (120 to 143 atoms): 242 to 345 s each on 16 vCPUs (AMD EPYC).", "rev-vdW-DF2 single point on a slab in our DFT code, with a search for lower electronic states, 2 runs (120 to 143 atoms): 572 to 1,102 s each on 32 vCPUs (AMD EPYC, Intel Xeon).", "r²SCAN+rVV10 single point on a slab in our DFT code, with a search for lower electronic states, 2 runs (120 to 143 atoms): 531 to 994 s each on 16 vCPUs (AMD EPYC, Intel Xeon).", "optB88-vdW single point on a slab in our DFT code, with a search for lower electronic states, 2 runs (120 to 143 atoms): 323 to 332 s each on 16 vCPUs (Intel Xeon).", "RPBE single point on a slab in our DFT code, with a search for lower electronic states, 2 runs (120 to 143 atoms): 226 to 324 s each on 16 vCPUs (Intel Xeon).", "rev-vdW-DF2 single point on a slab in our DFT code, with a search for lower electronic states (120 atoms): 122 s on 16 vCPUs (AMD EPYC).", "searches for saddles and their ends with a learned potential, and not DFT (143 atoms): 43 s on one shared H100.", "rev-vdW-DF2 force constants of an adsorbate by finite differences in our DFT code, 4 runs (143 atoms): 1,896 to 2,709 s each on 16 vCPUs (AMD EPYC, Intel Xeon)."]}